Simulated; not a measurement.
{"formula": "Sc6FeZn5", "space_group": "Immm", "property": "magnetic moments under pressure", "method": {"name": "r²SCAN, from cells of slightly less and more volume with the shape and atoms relaxed, at 0 K", "program": "dft", "known_error": "In our tests of r²SCAN on three strongly magnetic metals, the net moment's fall with pressure was within 12% of the measured one in two of them, but three times too small in YFe₂, and in 29 crystals whose d ln m/d ln V was 1 or more, another meta-GGA found no magnetic order in half, and typically differed by a factor of two in the rest."}, "notes": ["The remaining notes are on the crystal's structure and ground state.", "r²SCAN puts the magnetic metals Cr, Fe and Co too low in energy beside many of their compounds, so one that has been made can seem unstable, most of all where that element is among its competing phases.", "r²SCAN can give a metal moments that are too large, or that the real one lacks, and can choose the wrong order."], "values": {"log_moment_slope_with_log_volume": 2.68, "hydrostatic_bulk_modulus_GPa": 79.5}, "structure": {"cell": {"a": 4.671, "b": 6.636, "c": 13.992}, "sites": [["Sc", "4g", 0, 0.2378, 0], ["Sc", "8l", 0, 0.2568, 0.3381], ["Fe", "2b", 0, 0.5, 0.5], ["Zn", "2c", 0.5, 0.5, 0], ["Zn", "4i", 0, 0, 0.1682], ["Zn", "4j", 0.5, 0, 0.3337]], "relaxed_in": "r²SCAN", "starting_structure": "a calculated one from the Alexandria database"}, "ground_state": {"method": "r²SCAN", "program": "dft", "energy_above_hull_meV_per_atom": 32, "magnetic_order": "ferrimagnetic"}, "notes_on_the_results": {"notes": ["With 2% less and more volume (steps of 0.02 in ln V), and the shape and atoms relaxed, in the same magnetic order, the pressure changes by +1.65 and −1.52 GPa, which is a bulk modulus of 79.5 GPa. Each 1% of volume changes a by 0.34%, b by 0.32% and c by 0.34%.", "The integral of the spin density's size, which is 0.30 μB per atom, changes by −5.43% when squeezed and by +5.27% when stretched, so d ln m/d ln V is 2.68. The net moment changes by −0.033 and +0.032 μB per formula unit."]}, "run_times": {"this_property": ["r²SCAN relaxation in a fixed cell, 6 runs (12 atoms, 432 k-points, spin-polarised): from 15 s (1 step) to 43 s (3 steps) on 16 vCPUs (AMD EPYC), summing to 2.6 min."]}}